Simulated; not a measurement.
{"formula": "Fe3Ni4Pt", "space_group": "Pmma", "property": "orbital make-up of the electronic states", "method": {"name": "r²SCAN, with Löwdin's projections of the states", "program": "our DFT code", "known_error": "In our tests on 61 crystals, our DFT code and VASP agreed within 0.05 eV on a centre and 1 point on a share nine times in ten, but another choice of orbitals often changes a share by 10 to 60% of itself, and typically moves a centre by 0.1 eV, or by 0.3 for an early metal's d and 0.7 for a metal's p."}, "notes": ["Our DFT code projects the states on free atoms' orbitals, made orthogonal by Löwdin's method, and our own script averages over energy, so counts and shares are approximate.", "A shell's centre is the mean energy of the middle 80% of its filled states, over all its element's atoms, and its marks are the means around their 10% and 90% points. Its count includes its share of the bonds, so a formally empty shell has one too.", "Energies are from the Fermi level, and states are counted down to −12 eV. A shell may have gaps between its marks, so its centre is a mean and needn't be a level. Weight in a distant band can pull a mark far out, and the centre too.", "Densities of states are of both spins, and are converged to about 5%, except beside narrow peaks and in dips. Those at the Fermi level are averaged over about 0.1 eV, so beside a steep edge they take in its tail.", "The rest of the states lies in shells that aren't named, such as most elements' outer s, or in no orbital, as between the atoms. Most metals' empty p shells aren't projected on, so their neighbours' counts and shares take in part of that weight.", "These states are calculated without spin–orbit coupling, which would split Pt 5d.", "The remaining notes are on the crystal's structure and ground state.", "r²SCAN puts the magnetic metals Cr, Fe and Co too low in energy beside many of their compounds, so one that has been made can seem unstable, most of all where that element is among its competing phases.", "r²SCAN can give a metal moments that are too large, or that the real one lacks, and can choose the wrong order."], "structure": {"cell": {"a": 8.305, "b": 5.112, "c": 4.414}, "sites": [["Fe", "2a", 0, 0, 0], ["Fe", "2e", 0.25, 0, 0.3352], ["Fe", "2f", 0.25, 0.5, 0.338], ["Ni", "4h", 0, 0.2421, 0.5], ["Ni", "4k", 0.25, 0.249, 0.8248], ["Pt", "2b", 0, 0.5, 0]], "relaxed_in": "r²SCAN", "starting_structure": "a calculated one from the Alexandria database"}, "values": {"filled_shells": {"Fe 3d": {"electrons_per_atom": 6.6, "centre_eV": -3.17, "lower_mark_eV": -5.2, "upper_mark_eV": -0.9}, "Ni 3d": {"electrons_per_atom": 8.8, "centre_eV": -2.22, "lower_mark_eV": -4.3, "upper_mark_eV": -0.9}, "Pt 5d": {"electrons_per_atom": 9.0, "centre_eV": -4.27, "lower_mark_eV": -6.0, "upper_mark_eV": -1.2}}, "states_at_the_fermi_level_per_eV_per_atom": 0.52, "mean_states_per_eV_per_atom_in_ranges_from_the_fermi_level": {"−1.5 to 0 eV": 1.39, "−0.3 to 0 eV": 0.75, "0 to 0.3 eV": 0.39, "0 to 1.5 eV": 0.78}, "shares_at_the_fermi_level_percent": {"Ni 3d": 43, "Fe 3d": 30, "Pt 5d": 9, "the rest": 19}, "states_at_the_fermi_level_per_eV_per_atom_of_its_element": {"Fe 3d": 0.41, "Ni 3d": 0.44, "Pt 5d": 0.36}}, "ground_state": {"method": "r²SCAN", "program": "our DFT code", "energy_above_hull_meV_per_atom": 51, "magnetic_order": "ferromagnetic"}, "notes_on_the_results": {"notes": ["Within 1.5 eV of the Fermi level the density of states, per eV and atom and averaged over about 0.1 eV, is highest (2.65) at −1.40 eV. Within 1.5 eV of the Fermi level it is lowest (0.36) at +0.15 eV."]}, "run_times": {"this_property": ["Our DFT code, r²SCAN single point with density of states (16 atoms, 280 k-points, 1,560-point k-mesh for the density of states, spin-polarised): 3.7 min on 16 vCPUs (Intel Xeon)."]}}